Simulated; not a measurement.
{"formula": "CuRhF6", "space_group": "R-3", "property": "dielectric response", "method": {"name": "r²SCAN finite displacements for the vibrations and the Born charges, by forces and Berry phases, and HSE06 perturbation theory for the electronic permittivity, at 0 K, in its magnetic order", "program": "dft", "known_error": "In our tests of this method on magnetic insulators in which HSE06 gave a value, most of them with a U, the electronic permittivity was typically 5% from the measured one (12 crystals, whose mean errors reached 10%), and the static one typically 7% (15, many measured at room temperature, whose mean errors reached 21%), but no tested crystal had a moment on a 4d or 5d metal."}, "notes": ["Perturbation theory here doesn't take r²SCAN with spin, so the electronic permittivity is HSE06's, on the same structure.", "The remaining notes are on the crystal's structure and ground state.", "r²SCAN can choose the wrong magnetic order, or give one to a crystal that really has none."], "caution": "Some of these results are doubtful; see the notes after them.", "structure": {"cell": {"a": 4.855, "c": 13.453}, "sites": [["Cu", "3a", 0, 0, 0], ["Rh", "3b", 0, 0, 0.5], ["F", "18f", -0.001, 0.3478, 0.25]], "relaxed_in": "r²SCAN", "starting_structure": "a calculated one from the Open Quantum Materials Database"}, "values": {"static_permittivity": null, "electronic_permittivity": null, "ionic_permittivity": null, "refractive_index": null, "principal_refractive_indices": null, "birefringence": null, "reflectance_below_the_gap": null, "electronic_polarisability_Å3_per_formula_unit": null, "static_permittivity_tensor": null, "electronic_permittivity_tensor": null, "born_charges_e": null, "infrared_active_frequencies_cm-1": null, "permittivity_that_each_adds": null, "other_optical_frequencies_cm-1": null, "highest_polar_longitudinal_frequency_cm-1": null}, "ground_state": {"method": "r²SCAN", "program": "dft", "energy_above_hull_meV_per_atom": 0, "magnetic_order": "ferromagnetic"}, "notes_on_the_results": {"notes": ["Those differ slightly, which adds to the error of any difference between the runs, and can by itself fail a check.", "The numbers that follow are only as calculated, and are too unsure to count as results. In r²SCAN the least direct gap is only 0.30 eV, just under our limit of 0.3 eV, below which the response to a field may not be converged.", "Electronic permittivity ε∞, with the ions held: 8.49 in the plane of a and b and 10.68 along c, with a mean of 9.22. Well below the gap and above the vibrations, the mean gives a refractive index of 3.036, and the birefringence is 0.354, with the higher index for a field along c.", "Born charges in e, as means over directions: Cu +4.56 (principal values +4.31, +4.31 and +5.07), Rh −0.58 (principal values −1.42, −0.16 and −0.16), F −0.66 (principal values −1.78, −0.21 and 0.00).", "Static permittivity, with the ions free and the cell held: 13.0 in the plane of a and b and 16.1 along c, with a mean of 14.1. Of the 4.83 that the ions add to the mean permittivity, 1.66 comes from the vibration at 240 cm⁻¹ (kinetic energy 44% Cu, 31% Rh and 24% F), 1.03 from that at 260 cm⁻¹ (48% F, 34% Rh and 18% Cu) and 0.88 from that at 194 cm⁻¹ (89% F and 11% Cu). The polar vibrations' mean frequency, weighted by what each adds and taken over inverse squares, is 243 cm⁻¹.", "Optical vibrations at Γ, without the longitudinal shift, in cm⁻¹: 169 (×2), 194* (×2), 217*, 240* (×2), 260*, 264, 281, 296 (×2), 396*, 410* (×2), 475 (×2), 507, 546*, 550* (×2). Those marked * are infrared-active. The lowest optical vibration's kinetic energy is 100% F, and the highest one's 79% F and 20% Rh. With the field that a long polar wave brings, the highest frequency in any direction is 574 cm⁻¹.", "For comparison, the crystal was relaxed again and calculated wholly in PBEsol, with a U of 7 eV on Cu and 3.5 eV on Rh. Its volume there is 6.5% larger, and its space group is P-1. Its gap on the k-mesh is then 0.95 eV. That gives a mean electronic permittivity of 3.59 and a static one of 6.67, with the lowest vibration at 123 cm⁻¹. That relaxation, and any run in PBEsol with phonons or Berry phases, count in this record's times, but not in its values.", "The remaining notes are on the crystal's structure and ground state.", "Without a U, the gap in r²SCAN of a compound with moments on an open d shell can be several times too narrow.", "The ground state leaves out spin–orbit coupling, which is strong on Rh, and can change or remove the moments, and with them the order and any gap."]}, "run_times": {"this_property": ["r²SCAN finite-difference Γ-point phonons with their ground state (8 atoms, 432 k-points, spin-polarised): 1.8 min on 16 vCPUs (Intel Xeon).", "r²SCAN single point with Berry-phase polarisation (8 atoms, 8×8×8 k-mesh, spin-polarised): 24 s on 4 vCPUs (Intel Xeon).", "r²SCAN single point with Berry-phase polarisation, 8 runs (8 atoms, 8×8×8 k-mesh, spin-polarised): 17 to 62 s each on 16 vCPUs, summing to 5.5 min.", "HSE06 single point (8 atoms, 98 k-points, spin-polarised): 31 s on 16 vCPUs (Intel Xeon).", "HSE06 DFPT permittivity and Born charges with their ground state (8 atoms, 98 k-points, further k-points of its own for the field's response, spin-polarised): 10 min on 16 vCPUs (Intel Xeon).", "PBEsol+U single point, 5 runs (8 atoms, 100 k-points, spin-polarised): 10 s to 2.2 min each on 4 vCPUs (AMD EPYC), summing to 7.8 min.", "PBEsol+U search for the lowest filling of the orbitals, 3 runs (8 atoms, 3×3×3 k-mesh, spin-polarised, light settings): 6 to 61 s each on 4 vCPUs (AMD EPYC), summing to 1.8 min.", "PBEsol+U single point, 7 runs (8 atoms, spin-polarised): from 7 s (60 k-points, light settings) to 29 s (100 k-points) on 4 vCPUs (AMD EPYC), summing to 1.8 min.", "PBEsol+U single point, 2 runs (8 atoms, spin-polarised): 13 s (432 k-points) and 19 s (480 k-points) on 16 vCPUs (AMD EPYC).", "PBEsol+U relaxation (8 atoms, 6×6×6 k-mesh, spin-polarised, 18 steps): 81 s on 4 vCPUs (AMD EPYC).", "PBEsol+U relaxation, 2 runs (8 atoms, 210 k-points, spin-polarised): 12 s (2 steps) and 28 s (10 steps) on 16 vCPUs (AMD EPYC).", "PBEsol+U single point with band energies, 2 runs (8 atoms, 432 k-points, spin-polarised): 13 s (bands at 45 k-points) and 24 s (bands at 657 k-points) on 16 vCPUs (AMD EPYC).", "PBEsol+U DFPT Γ-point phonons, permittivity and Born charges with their ground state (8 atoms, 252 k-points, further k-points of its own for the field's response, spin-polarised): 2.2 min on 16 vCPUs (Intel Xeon).", "Together these used 6.7 vCPU-hours."]}}